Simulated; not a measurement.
{"formula": "MnFe2SnC", "space_group": "C2/m", "property": "orbital make-up of the electronic states", "method": {"name": "r²SCAN, with Löwdin's projections of the states", "program": "our DFT code", "known_error": "In our tests on 61 crystals, our DFT code and VASP agreed within 0.05 eV on a centre and 1 point on a share nine times in ten, but another choice of orbitals often changes a share by 10 to 60% of itself, and typically moves a centre by 0.1 eV, or by 0.3 for an early metal's d and 0.7 for a metal's p."}, "notes": ["Our DFT code projects the states on free atoms' orbitals, made orthogonal by Löwdin's method, and our own script averages over energy, so counts and shares are approximate.", "A shell's centre is the mean energy of the middle 80% of its filled states, over all its element's atoms, and its marks are the means around their 10% and 90% points. Its count includes its share of the bonds, so a formally empty shell has one too.", "Energies are from the Fermi level, and states are counted down to −12 eV, or −17 for Sn 5s, Sn 5p and C 2p. A shell may have gaps between its marks, so its centre is a mean and needn't be a level. Weight in a distant band can pull a mark far out, and the centre too.", "Densities of states are of both spins, and are converged to about 5%, except beside narrow peaks and in dips. Those at the Fermi level are averaged over about 0.1 eV, so beside a steep edge they take in its tail.", "The rest of the states lies in shells that aren't named, such as most elements' outer s, or in no orbital, as between the atoms. Most metals' empty p shells aren't projected on, so their neighbours' counts and shares take in part of that weight.", "These states are calculated without spin–orbit coupling, which would split Sn 5p.", "The remaining notes are on the crystal's structure and ground state.", "r²SCAN puts the magnetic metals Cr, Fe and Co too low in energy beside many of their compounds, so one that has been made can seem unstable, most of all where that element is among its competing phases. r²SCAN puts grey tin, the reference for Sn, about 0.1 eV per atom too far below white tin, the metal (against the real difference in Mehl et al., arXiv:2010.07168). So a metal's formation energy can be about 0.1 eV too high for each Sn atom, as our fit to measured intermetallics also finds, with a wide scatter. That changes its energy above the hull only where elemental Sn is a competing phase.", "r²SCAN can give a metal moments that are too large, or that the real one lacks, and can choose the wrong order."], "structure": {"cell": {"a": 5.652, "b": 5.543, "c": 4.038, "beta": 93.14}, "sites": [["Mn", "2a", 0, 0, 0], ["Fe", "4f", 0.25, 0.25, 0.5], ["Sn", "2b", 0, 0.5, 0], ["C", "2c", 0, 0, 0.5]], "relaxed_in": "r²SCAN", "starting_structure": "a calculated one from the Alexandria database"}, "values": {"filled_shells": {"Mn 3d": {"electrons_per_atom": 5.7, "centre_eV": -2.86, "lower_mark_eV": -5.3, "upper_mark_eV": -1.0}, "Fe 3d": {"electrons_per_atom": 6.7, "centre_eV": -2.91, "lower_mark_eV": -5.4, "upper_mark_eV": -0.9}, "Sn 5s": {"electrons_per_atom": 1.5, "centre_eV": -8.75, "lower_mark_eV": -9.8, "upper_mark_eV": -3.9}, "Sn 5p": {"electrons_per_atom": 3.1, "centre_eV": -4.09, "lower_mark_eV": -7.0, "upper_mark_eV": -1.3}, "C 2p": {"electrons_per_atom": 3.6, "centre_eV": -5.06, "lower_mark_eV": -7.1, "upper_mark_eV": -2.0}}, "states_at_the_fermi_level_per_eV_per_atom": 0.29, "mean_states_per_eV_per_atom_in_ranges_from_the_fermi_level": {"−1.5 to 0 eV": 0.68, "−0.3 to 0 eV": 0.51, "0 to 0.3 eV": 0.3, "0 to 1.5 eV": 0.67}, "shares_at_the_fermi_level_percent": {"Fe 3d": 63, "Mn 3d": 17, "Sn 5p": 8, "C 2p": 4, "Sn 5s": 2, "the rest": 6}, "states_at_the_fermi_level_per_eV_per_atom_of_its_element": {"Mn 3d": 0.25, "Fe 3d": 0.46, "Sn 5s": 0.023, "Sn 5p": 0.12, "C 2p": 0.054}}, "ground_state": {"method": "r²SCAN", "program": "our DFT code", "energy_above_hull_meV_per_atom": 90, "magnetic_order": "antiferromagnetic"}, "notes_on_the_results": {"notes": ["Within 1.5 eV of the Fermi level the density of states, per eV and atom and averaged over about 0.1 eV, is highest (1.26) at −1.25 eV. It stays above half of that from −1.88 to −0.88 eV, which reaches beyond those 1.5 eV. Within 1.5 eV of the Fermi level it is lowest (0.23) at +0.10 eV.", "The remaining notes are on the crystal's structure and ground state.", "The crystal's relaxation began in space group P4/mmm with 5 atoms in the primitive cell, and didn't keep that symmetry."]}, "run_times": {"this_property": ["Our DFT code, r²SCAN single point with density of states (10 atoms, 8×8×8 k-mesh, 3,150-point k-mesh for the density of states, spin-polarised): 2.2 min on 16 vCPUs (AMD EPYC)."]}}